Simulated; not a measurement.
{"formula": "Li3BaFeN3", "space_group": "R-3", "property": "orbital make-up of the electronic states", "method": {"name": "r²SCAN, with Löwdin's projections of the states", "program": "our DFT code", "known_error": "In our tests on 61 crystals, our DFT code and VASP agreed within 0.05 eV on a centre and 1 point on a share nine times in ten, but another choice of orbitals often changes a share by 10 to 60% of itself, and typically moves a centre by 0.1 eV, or by 0.3 for an early metal's d and 0.7 for a metal's p."}, "notes": ["Our DFT code projects the states on free atoms' orbitals, made orthogonal by Löwdin's method, and our own script averages over energy, so counts and shares are approximate.", "A shell's centre is the mean energy of the middle 80% of its filled states, over all its element's atoms, and its marks are the means around their 10% and 90% points. Its count includes its share of the bonds, so a formally empty shell has one too.", "What a shell has below the lowest energy that is counted, as in the 2s bands of N, O and F, is left out, so its count can be short.", "Energies are from the valence-band top, and states are counted down to −12 eV, or −17 for Ba 5p. A shell may have gaps between its marks, so its centre is a mean and needn't be a level. Weight in a distant band can pull a mark far out, and the centre too.", "The shares of the highest filled and the lowest empty state are means over any states that are degenerate with them. Those within 0.3 eV can differ, since a flatter band nearby can outweigh that state.", "The rest of the states lies in shells that aren't named, such as most elements' outer s, or in no orbital, as between the atoms. Most metals' empty p shells aren't projected on, so their neighbours' counts and shares take in part of that weight.", "The empty d shell of Ba is projected on for the shares, and not for the counts.", "The d shell of Ba is wide enough to take in part of the neighbours' states, so its weight in the filled states can be too high.", "These states are calculated without spin–orbit coupling, which would split Ba 5p.", "The remaining notes are on the crystal's structure and ground state.", "r²SCAN can choose the wrong magnetic order, or give one to a crystal that really has none."], "caution": "The crystal's structure or ground state is in some doubt; see the notes after the results.", "values": {"filled_shells": {"Ba 5p": {"electrons_per_atom": 5.9, "centre_eV": -13.01, "lower_mark_eV": -14.7, "upper_mark_eV": -12.2}, "Fe 3d": {"electrons_per_atom": 6.2, "centre_eV": -3.0, "lower_mark_eV": -4.9, "upper_mark_eV": -0.2}, "N 2p": {"electrons_per_atom": 4.5, "centre_eV": -2.8, "lower_mark_eV": -4.4, "upper_mark_eV": -0.8}}, "shares_within_0.3_eV_of_the_valence_band_top_percent": {"Fe 3d": 50, "N 2p": 38, "Ba 5d": 4, "the rest": 9}, "shares_within_0.3_eV_of_the_conduction_band_bottom_percent": {"N 2p": 39, "Fe 3d": 35, "Ba 5d": 15, "the rest": 11}, "shares_of_the_highest_filled_state_percent": {"Fe 3d": 66, "N 2p": 20, "Ba 5d": 1, "the rest": 13}, "shares_of_the_lowest_empty_state_percent": {"Fe 3d": 36, "N 2p": 36, "Ba 5d": 17, "the rest": 11}}, "structure": {"cell": {"a": 5.891, "c": 20.662}, "sites": [["Li", "18f", 0.0389, 0.2948, 0.1994], ["Ba", "6c", 0, 0, 0.3436], ["Fe", "6c", 0, 0, 0.0878], ["N", "18f", 0.0057, 0.2933, 0.0962]], "relaxed_in": "r²SCAN", "starting_structure": "a calculated one, made by putting other elements into a structure from the Materials Project or the Crystallography Open Database and relaxing it with the learned potential PET-OMat"}, "ground_state": {"method": "r²SCAN", "program": "our DFT code", "energy_above_hull_meV_per_atom": 17, "magnetic_order": "antiferromagnetic"}, "notes_on_the_results": {"notes": ["The highest energy at which Ba 5p holds most of the states is −12.13 eV, and the next band begins 7.00 eV above that.", "The remaining notes are on the crystal's structure and ground state.", "Without a U, the gap in r²SCAN of a compound with moments on an open d shell can be several times too narrow."]}, "run_times": {"this_property": ["Our DFT code, r²SCAN single point with density of states, 2 runs (32 atoms, 5×5×5 k-mesh, 11×11×11 k-mesh for the density of states, spin-polarised): 3.2 to 5.1 min each on 16 vCPUs (Intel Xeon).", "Of these, the runs added for the analysis of the shells (methods run: r²SCAN) used 82 vCPU-minutes.", "Of these, the runs added for the analysis of the band edges (methods run: r²SCAN) used 52 vCPU-minutes.", "A calculation may also rest on runs that weren't added for it."]}}